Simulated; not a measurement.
{"formula": "Nd4Ni3O8", "space_group": "I4/mmm", "property": "surface energy and band edges", "of": {"face": "(1 0 5)", "terminations": ["O, with NiO at 0.40 Å and Nd at 0.92 Å beneath it as cut", "O, with Nd at 0.92 Å beneath it as cut"]}, "method": {"name": "r²SCAN+U (U = 2.4 eV on Ni) on a slab", "program": "our DFT code", "known_error": "Magnets with a gap are untested, and on ten faces of other crystals ionisation energies were on average 0.8 eV too low in r²SCAN and 0.4 eV off in HSE06, and up to 1.7 and 1.1 too low. No slab in those tests had a U."}, "notes": ["The slab was started in the crystal's magnetic order, and no other was tried at the face.", "The band edges are the crystal's own, and leave out the face's states in the gap, which either side may hold.", "The moments are sizes, for each element's outermost atoms, however deep those lie. Each is within a sphere whose radius is about 0.4 of its atom's shortest bond, so a change in that bond at the face changes the value by that alone.", "The cut isn't flat, but goes round some atoms.", "The slab's two sides differ, so its energy and stress are their means, and any pair of numbers is in the order of the terminations.", "The band edges leave out the 4f levels of Nd, which may really lie in the gap and set the ionisation energy or the affinity.", "The slab is bare and stoichiometric. A learned potential (PET-OMat) chose its cut and starting positions, from which r²SCAN+U relaxed it, with its middle held. A reconstruction may have been missed.", "The remaining notes are on the crystal's structure and ground state.", "Nd is calculated as trivalent, with its 4f electrons held in the core, so their moment and levels are left out. Its PAW file is pslibrary's, regenerated with an added f projector that was set by agreement with VASP.", "In our tests on oxides, the gap in r²SCAN with a U missed measured ones by 0.5 eV on average, and was about as often too wide as too narrow.", "r²SCAN+U can choose the wrong magnetic order, or give one to a crystal that really has none."], "caution": "Some of these results are doubtful; see the notes after them.", "structure": {"cell": {"a": 3.981, "c": 25.025}, "sites": [["Nd", "4e", 0, 0, 0.2987], ["Nd", "4e", 0, 0, 0.4337], ["Ni", "2a", 0, 0, 0], ["Ni", "4e", 0, 0, 0.1192], ["O", "4c", 0, 0.5, 0], ["O", "4d", 0, 0.5, 0.25], ["O", "8g", 0, 0.5, 0.1255]], "relaxed_in": "r²SCAN+U (U = 2.4 eV on Ni)", "starting_structure": "a measured one from the Crystallography Open Database", "slab": {"atoms": 180, "thickness_A": 18.7, "surface_cell": {"a": 7.96, "b": 16.11, "gamma": 97.1}}}, "values": {"mean_surface_energy_J_per_m2": 1.19, "ionisation_energy_eV": [4.6, 4.29], "electron_affinity_eV": [3.6, 3.3], "filled_surface_states_above_valence_top_eV": 0.57, "mean_tensile_surface_stress_averaged_over_directions_N_per_m": 1.9, "outer_atoms_move_out_from_slab_middle_A": [{"O": -0.31}, {"O": -0.18}], "moment_within_spheres_of_topmost_atoms_μB": [{"Ni": {"least": 0.94, "greatest": 1.42}}, {"Ni": 1.3}], "their_moment_within_spheres_in_the_crystal_μB": [{"Ni": 1.38}, {"Ni": 1.24}]}, "ground_state": {"method": "r²SCAN+U", "program": "our DFT code", "energy_above_hull_meV_per_atom": 134, "magnetic_order_without_4f_moments": "antiferromagnetic"}, "notes_on_the_results": {"notes": ["A calculation of the band edges in HSE06 failed.", "The cut breaks 18.9 Nd–O (2.33 to 2.75 Å) and 4.7 Ni–O (1.99 to 2.00 Å) bonds per nm², besides 6.3 Nd–Ni (3.11 Å) contacts, for the two new faces together.", "In the slab's middle, the orbitals that have a U started from the crystal's own filling. Near its faces they went on from a thinner slab's, which had started from that too. The free atoms were slightly shaken. Some or all of the outer Ni ions ended in another filling than the crystal's. The outer ions' other fillings weren't searched, and one may lie lower.", "Another cut of this face gives 1.29 J/m².", "Another cut of this face, which the learned potential puts about as low or lower, wasn't calculated to the end or failed a check.", "The remaining notes are on the crystal's structure and ground state.", "The lowest calculated mixture of competing phases rests on the fitted energy of Ni, with which that metal's compounds are usually off by 0.1 eV for each of its atoms, and seldom by over 0.3. Alloys and other metal-rich compounds of Ni are left out in r²SCAN+U, and one of them might lower the mixture."]}, "run_times": {"this_property": ["The learned potential PET-OMat, first guess at the structure, which DFT may not use (30 atoms): 10 s on 4 vCPUs (Intel Xeon).", "The learned potential PET-OMat, screening and relaxations of candidate slabs, 6 runs: from 9 s (at most 96 atoms) to 3.7 min (at most 200 atoms, 5 faces) on 16 vCPUs, summing to 13 min.", "Our DFT code, r²SCAN+U single point, 30 runs (spin-polarised): from 25 s (30 atoms, 75 k-points) to 35 min (180 atoms, 8 k-points, cell with vacuum) on 16 vCPUs, summing to 3.8 h.", "Our DFT code, r²SCAN+U single point, 3 runs (spin-polarised, cell with vacuum): from 33 min (150 atoms, 35 k-points) to 3.0 h (180 atoms, 28 k-points) on 32 vCPUs (AMD EPYC), summing to 4.1 h.", "Our DFT code, r²SCAN+U relaxation in a fixed cell, 13 runs (spin-polarised): from 90 s (30 atoms, 75 k-points, 7 steps) to 31 min (120 atoms, 6 k-points, cell with vacuum, 10 steps) on 16 vCPUs, summing to 2.1 h.", "Our DFT code, r²SCAN+U relaxation in a fixed cell, 2 runs (180 atoms, 6 k-points, spin-polarised, cell with vacuum): 8.9 min (7 steps) and 16 min (10 steps) on 32 vCPUs (AMD EPYC).", "Our DFT code, r²SCAN+U single point with band energies, 7 runs (spin-polarised): from 17 s (30 atoms, 60 k-points, bands at 1 k-point) to 29 min (180 atoms, 8 k-points, bands at 17 k-points, cell with vacuum) on 16 vCPUs (AMD EPYC), summing to 2.0 h.", "Our DFT code, r²SCAN+U single point with band energies (30 atoms, 20 k-points, bands at 1 k-point, spin-polarised): 35 s on 4 vCPUs (AMD EPYC).", "Our DFT code, HSE06 single point with band energies (30 atoms, 20 k-points, bands at 2 k-points, spin-polarised): 13 min on 16 vCPUs (AMD EPYC).", "Our DFT code, HSE06 single point, with its SCF unconverged, 10 runs (spin-polarised, cell with vacuum): from 28 min to 2.8 h (both of those: 90 atoms, 6 k-points) on 32 vCPUs, summing to 9.7 h.", "Our DFT code, HSE06 single point (30 atoms, 9 k-points, spin-polarised, cell with vacuum): 16 min on 16 vCPUs (AMD EPYC).", "Together these used 592 vCPU-hours.", "These runs were for 8 cuts of its faces together."]}}